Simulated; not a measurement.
{"formula": "Cs4OCl", "space_group": "C2/c", "property": "band gap", "method": {"name": "HSE06, without phonons or spin–orbit coupling", "program": "dft", "known_error": "In our tests HSE06 closed several narrow gaps, of up to 0.3 eV, and an optical one of 0.75 eV. A zero can also be false where the real crystal has a lower symmetry."}, "notes": ["The calculation keeps the crystal's symmetry, so it could miss a gap that needs orbitals or charges to order, or atoms to pair."], "structure": {"cell": {"a": 9.557, "b": 18.236, "c": 8.117, "beta": 122.32}, "sites": [["Cs", "8f", 0.1927, 0.0511, 0.1728], ["Cs", "8f", 0.2161, 0.1678, 0.7643], ["O", "4e", 0, 0.9406, 0.25], ["Cl", "4e", 0, 0.6795, 0.25]], "relaxed_in": "r²SCAN+rVV10", "starting_structure": "a calculated one from the Alexandria database"}, "values": {"band_gap_eV": 0.0}, "ground_state": {"method": "r²SCAN+rVV10", "program": "dft", "energy_above_hull_meV_per_atom": 72, "band_gap_eV": 0.0, "magnetic_order": "none"}, "run_times": {"this_property": ["HSE06 single point with band energies (12 atoms, 24 k-points, bands at 5 k-points): 28 s on 32 vCPUs (Intel Xeon)."]}}